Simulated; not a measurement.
{"formula": "NaSr4B3N6", "space_group": "Im-3m", "property": "elastic stiffness", "method": {"name": "r²SCAN, from the stresses under strains of about 1% with the atoms relaxed, at 0 K", "program": "dft", "known_error": "In our tests of r²SCAN on semiconductors and insulators without moments, the bulk modulus was typically 6% from the measured one (167 crystals), and the shear modulus 4%, mostly too high (57)."}, "notes": ["The constants are the independent ones, in Voigt's notation.", "The first three moduli are a polycrystal's, as Hill's means of Reuss's and Voigt's bounds, and they give the sound speeds and the Debye temperature. The hydrostatic bulk modulus is a single crystal's, in the limit of zero pressure. The minimum conductivity is Cahill's estimate of what vibrations alone would carry in the same solid fully disordered, at high temperature, and isn't the crystal's.", "An elastically stable crystal can still have unstable vibrations.", "The remaining notes are on the crystal's structure and ground state.", "The gap in r²SCAN is typically 20 to 30% too narrow, by our tests."], "structure": {"cell": {"a": 7.536}, "sites": [["Na", "2a", 0, 0, 0], ["Sr", "8c", 0.25, 0.25, 0.25], ["B", "6b", 0, 0.5, 0.5], ["N", "12e", 0.3222, 0, 0]], "relaxed_in": "r²SCAN", "starting_structure": "a measured one from the Crystallography Open Database"}, "values": {"bulk_modulus_GPa": 79.1, "shear_modulus_GPa": 44.0, "young_modulus_GPa": 111, "poisson_ratio": 0.27, "elastically_stable": true, "elastic_constants_GPa": {"C11": 160, "C12": 38.9, "C44": 35.5}, "density_g_per_cm3": 3.8, "hydrostatic_bulk_modulus_GPa": 79.1, "bulk_modulus_bounds_GPa": [79.1, 79.1], "shear_modulus_bounds_GPa": [42.6, 45.4], "universal_anisotropy_index": 0.34, "bulk_over_shear_modulus": 1.8, "young_moduli_along_x_y_z_GPa": [144, 144, 144], "linear_compressibilities_along_x_y_z_per_TPa": [4.21, 4.21, 4.21], "longitudinal_sound_speed_km_per_s": 6.02, "transverse_sound_speed_km_per_s": 3.4, "mean_sound_speed_km_per_s": 3.78, "debye_temperature_K": 454, "minimum_lattice_thermal_conductivity_W_per_m_K": 1.2}, "measured": ["Measured: density 3.754 g/cm³ (cubic, calculated from X-ray cell)."], "ground_state": {"method": "r²SCAN", "program": "dft", "energy_above_hull_meV_per_atom": 0, "magnetic_order": "none"}, "run_times": {"this_property": ["r²SCAN relaxation in a fixed cell for the elastic constants, 2 runs (14 atoms, 5×5×5 k-mesh, 4 steps): 10 to 11 s each on 16 vCPUs (AMD EPYC)."]}}